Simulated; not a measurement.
{"formula": "La2NbIr4Si3", "space_group": "P-4m2", "property": "electric field gradients and quadrupole couplings", "method": {"name": "r²SCAN", "program": "dft", "known_error": "These runs use the DFT code's usual PAW data, as the ground state did."}, "notes": ["The gradients are for atoms at rest. Vzz is the tensor's principal value of largest size. A coupling is the size of eQVzz/h, for the isotope's tabulated quadrupole moment Q (Stone, IAEA, INDC(NDS)-0833, 2021). A site's number counts its element's sites in the structure's order.", "Spin–orbit coupling is left out, which can move the gradients at and beside Ir. In our tests it moved some heavy elements' by next to nothing, and Bi's in Bi₂Se₃ by over half.", "The gradients are those of the magnetic state, whose order, uneven filling of the orbitals or slight distortion can give a site a gradient or an asymmetry that the structure's symmetry forbids. Where it makes a site's atoms differ, the largest is given. An NQR line leaves out the hyperfine field of that order, which would split it."], "caution": "Some of these results are doubtful; see the notes after them.", "values": {"sites": {"La": {"Vzz_1e21_V_per_m2": 8.37, "asymmetry": 0.33, "isotope": "139La", "quadrupole_coupling_size_MHz": 41.7, "highest_NQR_line_MHz": 8.83}, "Nb": {"Vzz_1e21_V_per_m2": 5.31, "asymmetry": 0.0, "isotope": "93Nb", "quadrupole_coupling_size_MHz": 41.1, "highest_NQR_line_MHz": 6.85}, "Ir1": {"Vzz_1e21_V_per_m2": 12.1, "asymmetry": 0.0, "Vzz_axis": "along c", "isotope": "191Ir", "quadrupole_coupling_size_MHz": 239, "highest_NQR_line_MHz": 119}, "Ir2": {"Vzz_1e21_V_per_m2": 4.83, "asymmetry": 0.0, "Vzz_axis": "along c", "isotope": "191Ir", "quadrupole_coupling_size_MHz": 95.3, "highest_NQR_line_MHz": 47.7}, "Ir3": {"Vzz_1e21_V_per_m2": 34.6, "asymmetry": 0.22, "Vzz_axis": "at right angles to c", "isotope": "191Ir", "quadrupole_coupling_size_MHz": 682, "highest_NQR_line_MHz": 344}, "Si1": {"Vzz_1e21_V_per_m2": -0.49, "asymmetry": 0.0}, "Si2": {"Vzz_1e21_V_per_m2": -1.93, "asymmetry": 0.02}}}, "structure": {"cell": {"a": 4.195, "c": 10.372}, "sites": [["La", "2g", 0, 0.5, 0.2555], ["Nb", "1a", 0, 0, 0], ["Ir", "1c", 0.5, 0.5, 0.5], ["Ir", "1d", 0, 0, 0.5], ["Ir", "2g", 0, 0.5, 0.8603], ["Si", "1b", 0.5, 0.5, 0], ["Si", "2g", 0, 0.5, 0.6222]], "relaxed_in": "r²SCAN", "starting_structure": "a calculated one from the Alexandria database"}, "ground_state": {"method": "r²SCAN", "program": "dft", "energy_above_hull_meV_per_atom": 20, "magnetic_order": "ferromagnetic", "kind_of_order_is_decided_in_this_method": false}, "notes_on_the_results": {"notes": ["By Löwdin's projections in the DFT code, Ir1's d orbitals hold 8.08 electrons, and dxy + dx²−y² − (dxz + dyz)/2 − dz² is −0.22, with z along the axis of Vzz; Ir2's d orbitals hold 8.07 electrons, and dxy + dx²−y² − (dxz + dyz)/2 − dz² is −0.20, with z along the axis of Vzz; Ir3's d orbitals hold 8.01 electrons, and dxy + dx²−y² − (dxz + dyz)/2 − dz² is +0.04, with z along the axis of Vzz. These counts move charge from anions to cations, so they compare only between sites with like neighbours, and to about 0.03 electron. A positive imbalance makes Vzz more positive, but uneven p orbitals, which aren't counted, often outweigh it.", "The gradient at Ir1, Ir2 and Ir3 is less sure than the known error says.", "At La, Nb, Si1 and Si2, a coarser mesh of k-points may change the gradient by up to a quarter, or by 0.04 × 10²¹ V/m² where it is small.", "The remaining notes are on the crystal's structure and ground state.", "The magnetic order is undecided, since the lowest states are too close to rank with confidence. DFT often gives a metal weak moments that the real one lacks, so this one's may not be real.", "We don't give the band gap with spin–orbit coupling, which is in doubt."]}, "run_times": {"this_property": ["r²SCAN single point with electric field gradients (10 atoms, 2,250 k-points, spin-polarised): 4.1 min on 16 vCPUs (Intel Xeon).", "r²SCAN single point with electric field gradients on a coarser k-mesh as a check (10 atoms, 968 k-points, spin-polarised): 4.3 min on 4 vCPUs (Intel Xeon).", "r²SCAN single point (10 atoms, 486 k-points, spin-polarised): 41 s on 16 vCPUs (AMD EPYC).", "Together these used 93 vCPU-minutes."]}}